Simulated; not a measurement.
{"formula": "ScZr3C2", "space_group": "P-3m1", "property": "plasma frequency and Fermi velocity", "method": {"name": "r²SCAN", "program": "The DFT code and BoltzTraP2 26.3.1", "known_error": "In our tests on 28 metals, its plasma frequencies missed the measured ones by 13% in the median and were mostly too high, most of all in the magnets Fe and FeSn, at 1.7 and 2.6 times the measured."}, "notes": ["BoltzTraP2 interpolated the bands from 138 irreducible k-points. The sums over the Fermi surface are at 300 K, without spin–orbit coupling. The plasma frequency is Drude's, unscreened. All electrons are taken to have one mean free path λ, which isn't calculated. Correlations that make electrons heavier are left out."], "structure": {"cell": {"a": 6.655, "c": 5.507}, "sites": [["Sc", "2d", "1/3", "2/3", 0.2333], ["Zr", "6i", 0.1694, 0.8306, 0.7744], ["C", "1a", 0, 0, 0], ["C", "3e", 0.5, 0, 0]], "relaxed_in": "r²SCAN", "starting_structure": "a calculated one from the Alexandria database"}, "values": {"plasma_frequency_eV": 2.32, "rms_fermi_velocity_1e5_m_per_s": 2.7, "resistivity_times_mean_free_path_1e-16_ohm_m2": 25.6, "lowest_plasma_frequency_eV": 2.23, "highest_plasma_frequency_eV": 2.51, "resistivity_times_mean_free_path_along_best_axis_1e-16_ohm_m2": 22.9, "resistivity_times_mean_free_path_along_worst_axis_1e-16_ohm_m2": 27.2}, "ground_state": {"method": "r²SCAN", "program": "dft", "energy_above_hull_meV_per_atom": 98, "magnetic_order": "none"}, "notes_on_the_results": {"notes": ["The plasma frequency is 2.23 eV in the ab plane and 2.51 along c, with a root mean square of 2.32. On their own k-mesh, these sums have 0.50 states per eV and atom at the Fermi level.", "The resistivity times λ is 27.2 × 10⁻¹⁶ Ω m² in the ab plane and 22.9 along c, with a harmonic mean of 25.6."]}, "run_times": {"this_property": ["r²SCAN single point with band energies (12 atoms, 243 k-points, bands at 53 k-points): 22 s on 4 vCPUs (Intel Xeon).", "r²SCAN single point with band energies, 2 runs (12 atoms, 243 k-points): 9 s (bands at 138 k-points) and 13 s (bands at 320 k-points) on 16 vCPUs (AMD EPYC).", "BoltzTraP2, band interpolation and Boltzmann transport, 2 runs (12 atoms, 8 bands): 4 s (53 irreducible k-points) and 4 s (138 irreducible k-points) on 4 vCPUs (AMD EPYC).", "Together these used 7.9 vCPU-minutes."]}}